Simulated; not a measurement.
{"formula": "LaPO4", "space_group": "P6_222", "property": "quasiparticle band gap", "method": {"name": "G₀W₀ from r²SCAN with the DFT code's correction for the incomplete basis and the self-energy's off-diagonal terms, without phonons or spin–orbit coupling, but for the values that name the coupling", "program": "The DFT code, with the basis correction and the off-diagonal terms from", "known_error": "In our tests on 3 compounds of La or Th, G₀W₀ from r²SCAN with the basis correction and the off-diagonal terms missed 3 measured band gaps by 0.4 eV on average (by 7% in the median) and by 0.6 at worst, and was always too wide. Spin–orbit coupling was included in those tests."}, "notes": ["For the gap with spin–orbit coupling, each band edge is moved as the coupling moves it in r²SCAN.", "Excitons absorb light below this gap: by some tens of meV in a covalent semiconductor, by up to several tenths of an eV in an oxide, and by 1 to 4 eV where molecular ions or separate groups, such as NO₂⁻ or VO₄³⁻, hold them.", "The remaining notes are on the crystal's structure and ground state.", "A real form can lie above another if it is made at high pressure or temperature. DFT can also misrank two forms, as r²SCAN puts rutile above anatase, and hcp Co above bcc."], "structure": {"cell": {"a": 7.239, "c": 6.464}, "sites": [["La", "3c", 0.5, 0, 0], ["P", "3d", 0.5, 0, 0.5], ["O", "12k", 0.136, 0.4477, 0.3121]], "relaxed_in": "r²SCAN", "starting_structure": "a calculated one from the Materials Project"}, "values": {"band_gap_eV": 8.19, "gap_type": "direct", "valence_top_at": "Γ", "conduction_bottom_at": "Γ", "least_direct_gap_eV": 8.19, "numerical_error_eV": 0.26, "quasiparticle_weight_at_valence_top": 0.79, "quasiparticle_weight_at_conduction_bottom": 0.86, "gap_between_the_same_states_in_r²SCAN_eV": 6.08, "gap_between_the_same_states_with_bare_exchange_eV": 15.4, "band_gap_with_spin_orbit_eV": 8.14, "least_direct_gap_with_spin_orbit_eV": 8.14}, "measured": ["Measured on LaPO4 (P21/c): band gap 8.7 eV.", "Measured on LaPO4 (P21/c): optical gap 8.0 eV (host exciton creation energy near 10 K)."], "ground_state": {"method": "r²SCAN", "program": "dft", "energy_above_hull_meV_per_atom": 36, "band_gap_eV": 5.56, "magnetic_order": "none"}, "notes_on_the_results": {"notes": ["In r²SCAN the conduction-band bottom lies elsewhere, at A. G₀W₀ puts the band there 0.76 eV above its own bottom.", "G₀W₀ changes the order of the bands at the bottom's k-point: another state there starts 0.47 eV lower in r²SCAN, but G₀W₀ lifts it further.", "On 27 k-points, with the screening and the empty bands cut off at 100 eV, G₀W₀'s gap is an unconverged 7.80 eV between the two states that form the edges with the basis correction, but before the bands mix. Extrapolating the mesh, from 16 and 27 points, changes that by 0.00 eV. The DFT code's own correction for the incomplete basis, taken from two further runs on that finer mesh, one without it and one with it and with the program's own choice of bands and screening cutoff, changes it by +0.58 eV. The self-energy's off-diagonal terms, which let the bands mix, are from one more run on that mesh, with more bands, and change the gap by −0.18 eV. The numerical error is about ±0.26 eV, mostly from the basis. The basis's share of that error isn't measured for this crystal, but is taken as 40% of the correction, and at least 0.25 eV. That of the mixing is taken as 1% of the gap.", "Leaving out phonons usually makes so wide a gap wider than the real one, but G₀W₀ itself can fall short here, and the two errors then partly cancel: against measured gaps with the phonons' narrowing removed, G₀W₀ from r²SCAN (with an extrapolated basis) was 0.3 eV too narrow in MgO and 0.9 in LiF.", "r²SCAN can mix the empty f levels of La with the d levels, which the off-diagonal terms can undo.", "The weights Z, the gaps between the same states and any remark on the bands' order are for the states before they mix.", "The compact f levels of La converge very slowly with the basis in GW, so where they form a band edge, the gap rests on the DFT code's correction for that basis, and may be off by a few tenths of an eV.", "The quasiparticle equation is linearised, but for the off-diagonal terms' effect, which is the difference between its roots with and without them. The weights Z are from the runs without the basis correction.", "The DFT code gives the quasiparticle levels and their correction for the basis, and our own scripts extrapolate them in k-points and interpolate them onto a denser mesh of k-points.", "The remaining notes are on the crystal's structure and ground state.", "The crystal lies 36 meV per atom above another structure of this formula, a measured one (COD 9001647) in space group P2_1/c."]}, "run_times": {"this_property": ["G₀W₀@r²SCAN quasiparticle energies with their ground state (18 atoms, 16 k-points, 726 bands, 100 eV screening cutoff): 2.5 min on 4 vCPUs (AMD EPYC).", "G₀W₀@r²SCAN quasiparticle energies with their ground state (18 atoms, 3×3×3 k-mesh, 726 bands, 100 eV screening cutoff): 52 s on 16 vCPUs (AMD EPYC).", "r²SCAN single point with band energies, 2 runs (18 atoms, 4×4×4 k-mesh): 14 s (bands at 2 k-points) and 15 s (bands at 7 k-points) on 4 vCPUs (AMD EPYC).", "G₀W₀@r²SCAN quasiparticle energies without the basis correction, with their ground state (18 atoms, 3×3×3 k-mesh, 726 bands, 100 eV screening cutoff): 2.3 min on 4 vCPUs (Intel Xeon).", "G₀W₀@r²SCAN quasiparticle energies with the basis correction, with their ground state (18 atoms, 3×3×3 k-mesh, 500 bands, 100 eV screening cutoff): 98 s on 4 vCPUs (Intel Xeon).", "G₀W₀@r²SCAN quasiparticle energies with the basis correction and off-diagonal terms, with their ground state (18 atoms, 3×3×3 k-mesh, 597 bands, 100 eV screening cutoff): 26 min on 4 vCPUs (Intel Xeon).", "r²SCAN+SOC single point with band energies (18 atoms, 4×4×4 k-mesh, with a search for the band edges over many further k-points): 22 s on 16 vCPUs (AMD EPYC).", "Together these used 2.5 vCPU-hours."]}}